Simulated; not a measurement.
{"formula": "MgInTiS4", "space_group": "Imma", "property": "Bader charges", "method": {"name": "r²SCAN, with Bader's analysis of the density", "program": "our DFT code", "known_error": "In our tests on over 100 crystals, our DFT code's and VASP's mean charges of an element differed by 0.01 e in the median, and by about 0.3 e at most, in perchlorates, where our DFT code's match a calculation with all the electrons."}, "notes": ["Sites are numbered by element in the order of the structure's list, and are given only where an element's atoms differ by 0.05 e or more.", "A Bader charge is not an oxidation state: in a salt it's usually smaller, and in an alloy it also counts how the atoms share the space.", "Our own script averages the atoms' charges, and gives any maximum of the density on a bond between two like atoms of a non-metal or metalloid to those atoms.", "The remaining notes are on the crystal's structure and ground state.", "r²SCAN can choose the wrong magnetic order, or give one to a crystal that really has none."], "caution": "The crystal's structure or ground state is in some doubt; see the notes after the results.", "structure": {"cell": {"a": 7.332, "b": 7.536, "c": 10.797}, "sites": [["Mg", "4e", 0, 0.25, 0.6259], ["In", "4a", 0, 0, 0], ["Ti", "4c", 0.25, 0.25, 0.25], ["S", "8h", 0, 0.0204, 0.2463], ["S", "8i", 0.2427, 0.25, 0.0171]], "relaxed_in": "r²SCAN", "starting_structure": "a calculated one from the Materials Project"}, "values": {"mean_charges_e": {"Mg": 1.68, "In": 1.46, "Ti": 1.76, "S": -1.23}, "charges_of_unlike_sites_e": {"S1": -1.26, "S2": -1.19}, "mean_basin_volumes_Å3": {"Mg": 6.6, "In": 14.9, "Ti": 10.0, "S": 29.4}}, "ground_state": {"method": "r²SCAN", "program": "our DFT code", "energy_above_hull_meV_per_atom": 55, "magnetic_order": "antiferromagnetic"}, "notes_on_the_results": {"notes": ["The remaining notes are on the crystal's structure and ground state.", "Calculated moments can open a gap as narrow as this crystal's in one that is really a metal, as r²SCAN's do in TaSe₂, though a real gap may also be wider."]}, "run_times": {"this_property": ["Our DFT code, r²SCAN single point with Bader charges (14 atoms, 5×5×5 k-mesh, spin-polarised): 28 s on 16 vCPUs (AMD EPYC)."]}}